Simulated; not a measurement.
{"formula": "CaPtO3", "space_group": "Cmcm", "property": "relaxed structure and ground state", "method": {"name": "PBE0", "program": "dft", "in_general": "The crystal is relaxed with density functional theory in a plane-wave PAW code, using PBE0, a hybrid functional with a quarter of exact exchange, with spin. DFT starts from a learned potential's guess (PET-MAD or PET-OMat) where that lies near the starting structure, and from the starting structure too where the guess goes far. A few collinear magnetic orders are tried wherever a moment survives, and the relaxation keeps the starting symmetry unless such an order lowers it. All this is at 0 K, for perfectly ordered crystals, without zero-point energy, spin–orbit coupling, a Hubbard U or long-range dispersion forces. Here r²SCAN relaxes each crystal first and searches its magnetic orders. PBE0 then relaxes it again on a coarser k-mesh, and its energy is corrected to the usual mesh by the change that r²SCAN shows between the two. In HSE06, where we tested it, that leaves an error of about 2 meV per atom in an insulator, and up to 20 in a metal. Where both functionals give a crystal no moments and a gap of over 0.15 eV, and r²SCAN shows that the coarser mesh displaces its structure, that is corrected in the same way.", "caveats": ["Here k is in the reciprocal axes of the conventional cell. PBE0 is meant for wide gaps. In our tests, those that it put under 5 eV were 0.5 eV too wide on average, though ZnO's and AgCl's were a little too narrow."]}, "values": {"volume_Å3_per_atom": 11.34, "density_g_per_cm3": 8.29, "band_gap_eV": 3.94, "least_direct_gap_eV": 4.04, "magnetic_order": "none"}, "structure": {"cell": {"a": 3.119, "b": 9.947, "c": 7.313}, "sites": [["Ca", "4c", 0, 0.2512, 0.25], ["Pt", "4a", 0, 0, 0], ["O", "4c", 0, 0.9182, 0.25], ["O", "8f", 0, 0.3739, 0.5476]], "relaxed_in": "PBE0", "starting_structure": "a measured one from the Crystallography Open Database", "before_relaxation": {"space_group": "Cmcm", "cell": {"a": 3.126, "b": 9.92, "c": 7.351}, "sites": [["Ca", "4c", 0, 0.25, 0.25], ["Pt", "4a", 0, 0, 0], ["O", "4c", 0, 0.9253, 0.25], ["O", "8f", 0, 0.377, 0.5451]]}}, "measured": ["Measured at an unlisted temperature: a = 3.126 Å, b = 9.920 Å and c = 7.351 Å (Ohgushi et al., Physics and Chemistry of Minerals, 2008; COD 9010961). That crystal was made under high pressure. The relaxed volume is 0.5% smaller. In the measured cell, the relaxed fractional coordinates put every atom within 0.07 Å of its measured place."], "notes_on_the_results": {"notes": ["Relaxed CaPtO₃: space group Cmcm, 10 atoms in the primitive cell, 11.34 Å³ per atom, 8.29 g/cm³", "Neighbours: Ca has 8 O (2 at 2.28, 4 at 2.48 and 2 at 2.50 Å) [1 more O at 3.31 Å]. Pt has 6 O (2 at 2.00 and 4 at 2.03 Å) [PtO₆ octahedron, angles 80 to 100°]. O1 has 2 Pt at 2.00 Å (132° apart) and 2 Ca at 2.28 Å. O2 has 2 Pt at 2.03 Å (100° apart) and 3 Ca (2 at 2.48 and 1 at 2.50 Å). The shortest Ca–Pt distance is 3.10 Å, Ca–Ca 3.12 Å and Pt–Pt 3.12 Å.", "Formation energy: −1.652 eV per atom, from fcc Ca (space group Fm-3m), fcc Pt (space group Fm-3m) and O₂ molecules.", "Magnetism: no moments.", "r²SCAN had relaxed the crystal to 11.42 Å³ per atom.", "Band gap (PBE0): 3.94 eV, indirect, from a point near k = (0, 0.5, 0) to a point near k = (0.34, 1, 0.3). The least direct gap is 4.04 eV, at the zone-boundary point k = (0, 1, 0). On this structure r²SCAN's gap is 1.73 eV, from a point near k = (0.45, 1, 0) to a point near k = (0.34, 1, 0.3), and its least direct gap is 1.84 eV. Here k is in the reciprocal axes of the conventional cell. PBE0 is meant for wide gaps. In our tests, those that it put under 5 eV were 0.5 eV too wide on average, though ZnO's and AgCl's were a little too narrow."]}, "run_times": {"this_calculation": ["r²SCAN single point, 4 runs (10 atoms): from 4 s (48 k-points) to 12 s (400 k-points) on 4 vCPUs (AMD EPYC), summing to 35 s.", "r²SCAN relaxation (10 atoms, 96 k-points, 6 steps): 10 s on 4 vCPUs (AMD EPYC).", "PBE0 relaxation (10 atoms, 48 k-points, 5 steps): 43 s on 16 vCPUs (Intel Xeon).", "r²SCAN single point with band energies, 2 runs (10 atoms, 96 k-points): 5 s (bands at 31 k-points) and 9 s (bands at 101 k-points) on 4 vCPUs (AMD EPYC).", "PBE0 single point with band energies (10 atoms, 96 k-points, bands at 4 k-points): 27 s on 16 vCPUs (Intel Xeon).", "Together these used 23 vCPU-minutes."]}}